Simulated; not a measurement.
{"formula": "BaPtCuSb2", "space_group": "P4/nmm", "property": "relaxed structure and formation energy", "method": {"name": "r²SCAN", "program": "our DFT code", "known_error": "On compounds other than oxides and halides in our tests, it missed measured formation enthalpies by 0.06 eV per atom and volumes by 1.6% on average. Its competing phases and elements may have used any of our builds. Put on one zero, their energies agreed within 0.13 meV per atom in nine of ten, but about one magnetic run in fifty ended in another state."}, "notes": ["A learned potential took the relaxation's first steps, and DFT finished it. No distortion of lower symmetry was looked for, except any that an order of spins or orbitals brings, so the crystal may be unstable against one.", "The values with spin–orbit coupling rest on a further run, with no atom moved. All the others leave it out. In our tests on six compounds, our DFT code and VASP differed by 0.01 eV per atom on average in the coupling's effect on the formation energy.", "The hull is built from a list of measured and predicted phases of these elements, in the same method. Most of those were relaxed by a learned potential and then loosely by DFT, which in a few left the potential's cell as it was.", "In our tests the cohesive energies of 22 transition metals missed by 0.4 eV per atom on average, and a compound carries its elements' errors in proportion.", "The states at the Fermi level are averaged over about 0.1 eV.", "A label such as Sb1 counts that element's sites, in the structure's order.", "The formation energy is relative to bcc Ba, fcc Pt, fcc Cu and rhombohedral Sb.", "Our list of phases has no other structure of this formula, so none was compared."], "structure": {"origin_choice": 2, "cell": {"a": 4.738, "c": 10.737}, "sites": [["Ba", "2c", 0.25, 0.25, 0.2422], ["Pt", "2c", 0.25, 0.25, 0.6203], ["Cu", "2a", 0.75, 0.25, 0], ["Sb", "2b", 0.75, 0.25, 0.5], ["Sb", "2c", 0.25, 0.25, 0.8743]], "relaxed_in": "r²SCAN", "before_relaxation": {"source": "a calculated one from the Open Quantum Materials Database", "space_group": "P4/nmm", "origin_choice": 2, "cell": {"a": 4.764, "c": 10.828}, "sites": [["Ba", "2c", 0.25, 0.25, 0.2424], ["Pt", "2c", 0.25, 0.25, 0.6217], ["Cu", "2a", 0.75, 0.25, 0], ["Sb", "2b", 0.75, 0.25, 0.5], ["Sb", "2c", 0.25, 0.25, 0.8739]]}}, "values": {"formation_energy_eV_per_atom": -0.752, "energy_above_hull_meV_per_atom": 4, "cohesive_energy_eV_per_atom": 4.09, "band_gap_eV": 0.0, "states_at_fermi_level_per_eV_per_atom": 0.33, "unenhanced_sommerfeld_coefficient_mJ_per_K2_per_mol_of_atoms": 0.78, "density_g_per_cm3": 8.81, "volume_Å3_per_atom": 24.11, "magnetic_order": "none", "formation_energy_with_spin_orbit_eV_per_atom": -0.74, "band_gap_with_spin_orbit_eV": 0.0, "states_at_fermi_level_with_spin_orbit_per_eV_per_atom": 0.3, "dimensions_of_bonding": 3, "is_polar": false, "nearest_neighbours_Å": {"Pt–Sb": 2.7, "Cu–Sb": 2.73, "Ba–Cu": 3.52}, "neighbours": {"Ba": "4 Cu at 3.52 Å, 8 Sb (4 at 3.58 and 4 at 3.64 Å) and 4 Pt at 3.66 Å [1 more Sb at 3.95 Å]", "Pt": "5 Sb (4 at 2.70 and 1 at 2.73 Å) and 4 Ba at 3.66 Å", "Cu": "4 Sb at 2.73 Å, 4 Cu at 3.35 Å and 4 Ba at 3.52 Å", "Sb1": "4 Pt at 2.70 Å, 4 Sb at 3.35 Å and 4 Ba at 3.64 Å", "Sb2": "4 Cu at 2.73 Å, 1 Pt at 2.73 Å and 4 Ba at 3.58 Å [1 more Ba at 3.95 Å]"}, "lowest_mixture_of_other_formulas": [{"formula": "BaPtSb2", "space_group": "Cmcm", "share_of_atoms": 0.8, "formation_energy_eV_per_atom": -0.945, "structure_is_by_analogy": true}, {"formula": "Cu", "share_of_atoms": 0.2}], "energy_above_that_mixture_meV_per_atom": 4}, "notes_on_the_results": {"notes": ["No lower state came from starting with parallel or opposed spins."]}, "run_times": {"relaxation_and_ground_state": ["The learned potential PET-MAD, first guess at the structure, which DFT may not use (10 atoms): 8 s on 4 vCPUs (AMD EPYC).", "Our DFT code, r²SCAN single point, 9 runs: from 10 s (10 atoms, 128 k-points, light settings) to 41 s (20 atoms, 64 k-points, spin-polarised, light settings) on 4 vCPUs (AMD EPYC), summing to 3.5 min.", "Our DFT code, r²SCAN single point, 2 runs (20 atoms, 64 k-points, spin-polarised, light settings): 14 to 17 s each on 16 vCPUs (AMD EPYC).", "Our DFT code, r²SCAN relaxation (10 atoms, 192 k-points, 5 steps): 13 s on 16 vCPUs (AMD EPYC).", "Our DFT code, r²SCAN single point with band energies (10 atoms, 196 k-points, bands at 111 k-points): 13 s on 16 vCPUs (AMD EPYC).", "Our DFT code, r²SCAN single point with density of states (10 atoms, 72 k-points, 576-point k-mesh for the density of states): 28 s on 4 vCPUs (AMD EPYC).", "Our DFT code, r²SCAN+SOC single point with density of states (10 atoms, 72 k-points, 576-point k-mesh for the density of states): 23 s on 16 vCPUs (AMD EPYC).", "Together these used 38 vCPU-minutes."]}}